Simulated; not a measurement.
{"formula": "Cd(NH3)2Cl2", "space_group": "C2/m", "property": "relaxed structure and formation energy", "method": {"name": "r²SCAN+rVV10", "program": "our DFT code", "known_error": "On molecular and organic crystals with hydrogen in our tests, none with a Hubbard U, it put 14 formation energies 0.1 eV per atom below their measured enthalpies, and made volumes 5% too small, on average. Its competing phases and elements may have used any of our builds. Put on one zero, their energies agreed within 0.13 meV per atom in nine of ten, but about one magnetic run in fifty ended in another state."}, "notes": ["A learned potential took the relaxation's first steps, and DFT finished it. No distortion of lower symmetry was looked for, except any that an order of spins or orbitals brings, so the crystal may be unstable against one.", "The hull is built from a list of measured and predicted phases of these elements, in the same method. Most of those were relaxed by a learned potential and then loosely by DFT, which in a few left the potential's cell as it was.", "The formation energy leaves out zero-point energy, which matters with so much hydrogen, and in our tests those of compounds rich in N–H bonds lay 0.06 to 0.19 eV per atom below their measured enthalpies.", "A label such as H1 counts that element's sites, in the structure's order.", "The formation energy is relative to hcp Cd, N₂ molecules, H₂ molecules and Cl₂ molecules.", "The gap in r²SCAN+rVV10 is typically 20 to 30% too narrow, by our tests."], "values": {"formation_energy_eV_per_atom": -0.738, "energy_above_hull_meV_per_atom": 0, "cohesive_energy_eV_per_atom": 3.24, "band_gap_eV": 4.14, "gap_is_direct": false, "least_direct_gap_eV": 4.16, "density_g_per_cm3": 2.77, "volume_Å3_per_atom": 11.84, "magnetic_order": "none", "dimensions_of_bonding": 1, "is_polar": false, "nearest_neighbours_Å": {"N–H": 1.02, "Cd–N": 2.25, "H–Cl": 2.45}, "neighbours": {"Cd": "2 N at 2.25 Å (180° apart) and 4 Cl at 2.72 Å [CdN₂Cl₄ octahedron, angles 87 to 93°]", "N": "3 H at 1.02 Å and 1 Cd at 2.25 Å", "H1": "1 N at 1.02 Å, facing 2 Cl at 2.82 Å (N–H···Cl 125°)", "H2": "1 N at 1.02 Å, facing 1 Cl at 2.45 Å (N–H···Cl 159°)", "Cl": "2 H at 2.45 Å (bonded to other atoms) and 2 Cd at 2.72 Å (Cd–Cl–Cd 93°)"}, "shortest_distances_of_other_pairs_Å": {"Cd–Cd": 3.95}, "lowest_mixture_of_other_formulas": [{"formula": "NH4Cl", "space_group": "P-43m", "share_of_atoms": 0.682, "formation_energy_eV_per_atom": -0.706, "structure_is_from": "the Materials Project"}, {"formula": "NH4CdCl3", "space_group": "Pnma", "share_of_atoms": 0.204, "formation_energy_eV_per_atom": -0.954, "structure_is_from": "the Materials Project"}, {"formula": "Cd", "share_of_atoms": 0.068}, {"formula": "N2", "space_group": "P4_2/mnm", "share_of_atoms": 0.045, "formation_energy_eV_per_atom": -0.047, "structure_is_from": "the Materials Project"}], "energy_above_that_mixture_meV_per_atom": -60}, "measured": ["Measured on CdCl2(NH3)2 (Cmmm): formation enthalpy -152 kcal/mol (298 K)."], "structure": {"cell": {"a": 8.19, "b": 8.061, "c": 3.946, "beta": 90.28}, "sites": [["Cd", "2a", 0, 0, 0], ["N", "4i", 0.2751, 0, 0.0131], ["H", "4i", 0.3269, 0, 0.7796], ["H", "8j", 0.1801, 0.3987, 0.8623], ["Cl", "4h", 0, 0.2314, 0.5]], "relaxed_in": "r²SCAN+rVV10", "before_relaxation": {"source": "a calculated one from the Alexandria database", "space_group": "C2/m", "cell": {"a": 8.485, "b": 8.331, "c": 4.058, "beta": 94.37}, "sites": [["Cd", "2a", 0, 0, 0], ["N", "4i", 0.2704, 0, 0.0428], ["H", "4i", 0.3151, 0, 0.8158], ["H", "8j", 0.1837, 0.4011, 0.8324], ["Cl", "4h", 0, 0.2257, 0.5]]}}, "repeats": [{"of": "relaxation and ground state", "report": ["VASP relaxed Cd(NH₃)₂Cl₂ again in r²SCAN+rVV10, from our DFT code's structure but with its own starting spins, with VASP's own PAW files and energies of the elements. Our DFT code's values are in brackets.", "It has space group C2/m, with a = 8.173 Å (8.190 Å), b = 8.056 Å (8.061 Å), c = 3.949 Å (3.946 Å), β = 90.35° (90.28°), and no atom shifted by more than 0.005 Å within the cell.", "Formation energy: −0.734 eV per atom (−0.738).", "Volume: 11.82 Å³ per atom (11.84).", "Gap: 4.13 eV (4.14)."], "run_times": {"this_calculation": ["The learned potential PET-OMat, finite-difference Hessian to precondition DFT's relaxation, 2 runs (11 atoms): 7 to 8 s each on 4 vCPUs (AMD EPYC)."]}}], "notes_on_the_results": {"notes": ["Through its 2 N and 4 Cl, Cd shares edges with 2 Cd.", "The strongest bonds, judged by their lengths, form chains, and the shortest contact between those is H–Cl at 2.45 Å. Between atoms other than H it is N–Cl at 3.43 Å.", "No other structure of this formula was found to lie lower.", "No moments survive from a start with parallel spins.", "The band gap is indirect, from the zone-boundary point k = (1, 0, −0.5) to Γ. The least direct gap lies at Γ. Here k is in the reciprocal axes of the conventional cell."]}, "run_times": {"relaxation_and_ground_state": ["The learned potential PET-MAD, first guess at the structure, which DFT may not use (11 atoms): 16 s on 4 vCPUs (AMD EPYC).", "Our DFT code, r²SCAN+rVV10 single point (11 atoms, 64 k-points, spin-polarised): 11 s on 4 vCPUs (Intel Xeon).", "Our DFT code, r²SCAN+rVV10 relaxation, 2 runs (11 atoms): 5 s (300 k-points, 2 steps) and 12 s (64 k-points, 10 steps) on 16 vCPUs (Intel Xeon).", "Our DFT code, r²SCAN+rVV10 single point with band energies (11 atoms, 64 k-points, bands at 114 k-points): 5 s on 16 vCPUs (Intel Xeon).", "Our DFT code, r²SCAN+rVV10 single point with band energies (11 atoms, 64 k-points, bands at 10 k-points): 12 s on 4 vCPUs (Intel Xeon).", "Together these used 8.5 vCPU-minutes."]}}